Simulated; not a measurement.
{"formula": "KAu4In2", "space_group": "I4/mcm", "property": "electric field gradients and quadrupole couplings", "method": {"name": "r²SCAN", "program": "dft", "known_error": "These runs use's own PAW data, which differ from the ground state's."}, "notes": ["The gradients are for atoms at rest. Vzz is the tensor's principal value of largest size. A coupling is the size of eQVzz/h, for the isotope's tabulated quadrupole moment Q (Stone, IAEA, INDC(NDS)-0833, 2021).", "Spin–orbit coupling is left out, which can move the gradients at and beside Au and In. In our tests it moved some heavy elements' by next to nothing, and Bi's in Bi₂Se₃ by over half."], "caution": "Some of these results are doubtful; see the notes after them.", "structure": {"cell": {"a": 8.735, "c": 8.426}, "sites": [["K", "4a", 0, 0, 0.25], ["Au", "16l", 0.1512, 0.6512, 0.1651], ["In", "8h", 0.3553, 0.8553, 0]], "relaxed_in": "r²SCAN", "starting_structure": "a measured one from the Crystallography Open Database"}, "values": {"sites": {"K": {"Vzz_1e21_V_per_m2": 3.53, "asymmetry": 0.0, "isotope": "39K", "quadrupole_coupling_size_MHz": 5.15, "highest_NQR_line_MHz": 2.57}, "Au": {"Vzz_1e21_V_per_m2": -18.0, "asymmetry": 0.96, "Vzz_axis": "at 15° to its shortest bond (to Au)", "isotope": "197Au", "quadrupole_coupling_size_MHz": 238, "highest_NQR_line_MHz": 136}, "In": {"Vzz_1e21_V_per_m2": -12.3, "asymmetry": 0.64, "isotope": "115In", "quadrupole_coupling_size_MHz": 229, "highest_NQR_line_MHz": 36.8}}}, "ground_state": {"method": "r²SCAN", "program": "dft", "energy_above_hull_meV_per_atom": 0, "magnetic_order": "none"}, "notes_on_the_results": {"notes": ["By Löwdin's projections in the DFT code, Au's d orbitals hold 9.72 electrons, and dxy + dx²−y² − (dxz + dyz)/2 − dz² is +0.05, with z along the axis of Vzz. These counts move charge from anions to cations, so they compare only between sites with like neighbours, and to about 0.03 electron. A positive imbalance makes Vzz more positive, but uneven p orbitals, which aren't counted, often outweigh it.", "The gradient at Au is less sure than the known error says. Those of linear gold(I) were 11 to 38% too small, and those of square-planar gold(III) up to 1.9 mm/s off, most of all where the measured one is near zero.", "At K and In, a coarser mesh of k-points may change the gradient by up to a quarter, or by 0.04 × 10²¹ V/m² where it is small.", "Where the asymmetry is near 1, Vzz's sign and axis say little."]}, "run_times": {"this_property": ["r²SCAN single point with electric field gradients (14 atoms, 576 k-points): 69 s on 4 vCPUs (Intel Xeon).", "r²SCAN single point with electric field gradients on a coarser k-mesh as a check (14 atoms, 256 k-points): 49 s on 4 vCPUs (Intel Xeon).", "r²SCAN single point (14 atoms, 256 k-points): 42 s on 4 vCPUs (AMD EPYC).", "Together these used 11 vCPU-minutes."]}}